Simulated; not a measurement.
{"formula": "NaLi2PuCl6", "space_group": "R3", "property": "magnetic ground state among collinear orders", "method": {"name": "r²SCAN", "program": "dft", "known_error": "On compounds of Ce, Yb and the actinides in our tests, it told rightly whether a magnet has a net moment or is an antiferromagnet in 29 of 41, and gave moments to 30 of 43 that have no magnetic order."}, "notes": ["The moments are spins alone, and a site's is that within a sphere whose radius is about 0.4 of its atom's shortest bond.", "The values with spin–orbit coupling rest on a further run, with no atom moved and the spins started along c. All the others leave it out. A small change in an actinide's spin doesn't show that the coupling matters little.", "A partly filled 5f shell has several states in r²SCAN, and a calculation can end in one that is up to 0.1 eV per atom above the lowest, with another gap and another ranking of the magnetic orders.", "The moments on plutonium are the spins alone, without the orbital moment, which opposes the spin and is usually as large or larger. The real moments on plutonium, and their order, may be quite different, or they may vanish. With five 5f electrons plutonium's real moment is about 1 μB at most, and with six it is zero, so a larger spin here doesn't mean a larger real moment.", "r²SCAN puts the filled 5f levels of plutonium too high and the empty ones too low, so the real gap may be much wider than r²SCAN's, as it was by 1.5 to 2 eV in our tests of three dioxides.", "With spin–orbit coupling a gap in r²SCAN is usually too narrow, so it needn't be nearer the real one than the gap without."], "caution": "Some of these results are doubtful; see the notes after them.", "structure": {"cell": {"a": 6.711, "c": 18.218}, "sites": [["Na", "3a", 0, 0, 0], ["Li", "3a", 0, 0, 0.2026], ["Li", "3a", 0, 0, 0.7063], ["Pu", "3a", 0, 0, 0.5058], ["Cl", "9b", 0.0349, 0.3422, 0.7721], ["Cl", "9b", 0.0456, 0.7031, 0.2712]], "relaxed_in": "r²SCAN", "starting_structure": "a calculated one from the Alexandria database"}, "values": {"magnetic_order": "ferromagnetic", "kind_of_order_is_decided_in_this_method": false, "net_moment_μB_per_formula_unit": 5.0, "magnetisation_T": 0.25, "site_moments_μB": {"Pu": 4.71}, "with_spin_orbit": {"sizes_of_spin_moments_μB": {"Pu": 4.55}, "net_spin_moment_μB_per_formula_unit": 4.85}, "without_it_on_the_same_k_points": {"sizes_of_spin_moments_μB": {"Pu": 4.71}, "net_spin_moment_μB_per_formula_unit": 5.0}, "list_of_orders_from_another_structure_or_filling": [{"order": "spins opposed in 2/3 of the Pu–Pu pairs at 6.67 Å and half at 7.28 Å", "energy_meV_per_magnetic_atom": -47}, {"order": "spins opposed in 2/3 of the Pu–Pu pairs at 6.67 Å and 1/3 at 7.28 Å", "energy_meV_per_magnetic_atom": -46}, {"order": "spins opposed in 2/3 of the Pu–Pu pairs at 6.67 Å and 2/3 at 7.28 Å", "energy_meV_per_magnetic_atom": -37}, {"order": "parallel spins", "energy_meV_per_magnetic_atom": 0}]}, "ground_state": {"method": "r²SCAN", "program": "dft", "energy_above_hull_meV_per_atom": 26}, "notes_on_the_results": {"notes": ["By their coarse meshes of k-points, the list's energies can be several meV off.", "The magnetic order is undecided, since the lowest states are too close to rank with confidence. One of them has opposed spins and no net moment, and the values are for another.", "This is the lowest state found from five collinear starts. The list's distances and energies, per Pu, are from rougher runs with fewer k-points, on the structure to which parallel spins first relaxed. With the two compared states relaxed and with the full k-points, the best other state lies 0.2 meV per Pu higher. The list leaves out further states, from +0.2 up.", "Parallel spins gain 65 meV per Pu by a distortion that changes the crystal's symmetry, to which an opposed order led, and the comparison allows for that. Much of that gain may come from another filling of the f orbitals, and not from the atoms' moves.", "A distortion to a lower symmetry strains the crystal by up to 0.2% and shifts atoms by up to 0.05 Å, which is averaged out in the structure that is given. Before that averaging, Pu has 6 Cl at 2.72 to 2.75 Å.", "The list is from before parallel spins gained 65 meV per Pu, so its differences hold much of that gain, and aren't couplings of the spins."]}}